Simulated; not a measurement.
{"formula": "KLi2CuF8", "space_group": "P-1", "property": "band gap", "method": {"name": "HSE06, without phonons or spin–orbit coupling", "program": "dft", "known_error": "In our tests on 44 magnetic insulators of 3d metals, HSE06 missed the measured gap, mostly an edge of absorption, by 0.7 eV on average, and was usually too wide."}, "notes": ["Whether the gap is direct is judged in the zone of the magnetic cell, which is twice as large as the crystal's primitive cell and folds its bands.", "HSE06 can hold up moments and open a false gap in a compound of more than divalent copper that is really a metal.", "The remaining notes are on the crystal's structure and ground state.", "r²SCAN can choose the wrong magnetic order, or give one to a crystal that really has none."], "caution": "The crystal's structure or ground state is in some doubt; see the notes after the results.", "values": {"band_gap_eV": 1.75, "gap_type": "indirect", "least_direct_gap_eV": 1.78, "sizes_of_the_largest_moments_within_atomic_spheres_μB": {"Cu": 0.58, "F": 0.48}}, "structure": {"cell": {"a": 4.791, "b": 4.901, "c": 6.919, "alpha": 86.4, "beta": 66.35, "gamma": 78.86}, "sites": [["K", "1a", 0, 0, 0], ["Li", "2i", 0.6308, 0.5491, 0.6492], ["Cu", "1b", 0, 0, 0.5], ["F", "2i", 0.0303, 0.2833, 0.6371], ["F", "2i", 0.2804, 0.1072, 0.2653], ["F", "2i", 0.3137, 0.7479, 0.5551], ["F", "2i", 0.365, 0.4816, 0.9276]], "relaxed_in": "r²SCAN", "starting_structure": "a calculated one from the Alexandria database"}, "ground_state": {"method": "r²SCAN", "program": "dft", "energy_above_hull_meV_per_atom": 65, "band_gap_eV": 0.49, "magnetic_order": "antiferromagnetic"}, "notes_on_the_results": {"notes": ["The remaining notes are on the crystal's structure and ground state.", "The crystal's relaxation moved far from the starting structure."]}, "run_times": {"this_property": ["HSE06 single point with band energies (24 atoms, 32 k-points, bands at 7 k-points, spin-polarised): 99 s on 16 vCPUs (Intel Xeon)."]}}